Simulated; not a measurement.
{"formula": "AgAlS2", "space_group": "I-42d", "property": "Seebeck coefficient against doping and temperature", "of": {"carriers": "electrons"}, "method": {"name": "Boltzmann equation at a constant relaxation time, on HSE06's bands with spin–orbit coupling, as our own script fitted them to its levels and r²SCAN's", "program": "The DFT code and BoltzTraP2 26.3.1", "known_error": "In our only tests with gaps over 1 eV in r²SCAN, on three oxides and TiCoSb, whose gaps reach 2.2 eV, it fell short of all 14 measured coefficients, typically by a third."}, "notes": ["BoltzTraP2 interpolated the bands from 434 k-points that symmetry leaves distinct, and misses further points near the edges by about 1 meV.", "Each mass is that of one parabolic band with as many electrons and the same conductivity or Seebeck coefficient.", "The values without an axis are for grains of all orientations side by side.", "While one sign of carrier conducts, the coefficient depends on how the relaxation time changes with energy, and not on its length. The second set of values has scattering in proportion to the density of states, which in doped crystals missed measurements by more, nearly always falling short, and sometimes had the wrong sign.", "The highest power factor is sought among the dopings of 10¹⁷ to 10²¹ per cm³ that give the coefficient the carriers' own sign, and leave the Fermi level within 0.5 eV of the gap.", "Doping only moves the Fermi level in the static crystal's bands, which is crude at 10²¹ per cm³. Phonon drag and polarons are left out, and whether the crystal can be so doped or so heated isn't calculated.", "The remaining notes are on the crystal's structure and ground state.", "r²SCAN puts Cu's and Ag's filled d levels too high, so such a compound's gap is typically 0.6 to 1.1 eV too narrow, and can close."], "caution": "Some of these results are doubtful; see the notes after them.", "structure": {"cell": {"a": 5.73, "c": 10.345}, "sites": [["Ag", "4a", 0, 0, 0], ["Al", "4b", 0, 0, 0.5], ["S", "8d", 0.2952, 0.25, 0.125]], "relaxed_in": "r²SCAN", "starting_structure": "a calculated one from the Open Quantum Materials Database"}, "values": {"net_doping_per_cm3": [1e+18, 1e+19, 1e+20, 1e+21], "seebeck_coefficient_microvolt_per_K": {"300 K": [-311, -134, -36, null], "600 K": [-401, -211, -70, null], "900 K": [-456, -262, -101, null]}, "seebeck_coefficient_with_scattering_by_density_of_states_microvolt_per_K": {"300 K": [-262, -97, -18, null], "600 K": [-350, -164, -37, null], "900 K": [-402, -210, -58, null]}, "seebeck_coefficient_by_axis_microvolt_per_K": {"a": {"300 K": [-311, -134, -36, null], "600 K": [-402, -212, -70, null], "900 K": [-456, -262, -102, null]}, "c": {"300 K": [-311, -134, -35, null], "600 K": [-401, -211, -69, null], "900 K": [-455, -261, -100, null]}}, "conductivity_over_relaxation_time_1e18_per_ohm_m_s": {"300 K": [0.11, 1.1, 9.7, null], "600 K": [0.11, 1.1, 9.5, null], "900 K": [0.1, 1.0, 9.3, null]}, "conductivity_over_relaxation_time_by_axis_1e18_per_ohm_m_s": {"a": {"300 K": [0.11, 1.1, 9.6, null], "600 K": [0.11, 1.1, 9.5, null], "900 K": [0.1, 1.0, 9.3, null]}, "c": {"300 K": [0.12, 1.1, 9.8, null], "600 K": [0.11, 1.1, 9.6, null], "900 K": [0.11, 1.0, 9.3, null]}}, "fermi_level_above_the_conduction_band_bottom_eV": {"300 K": [-0.02, 0.06, 0.3, null], "600 K": [-0.11, 0.03, 0.29, null], "900 K": [-0.22, -0.02, 0.27, null]}, "conductivity_mass_in_electron_masses": {"300 K": [0.25, 0.25, 0.29, null], "600 K": [0.26, 0.26, 0.3, null], "900 K": [0.27, 0.27, 0.3, null]}, "seebeck_mass_in_electron_masses": {"300 K": [0.24, 0.24, 0.26, null], "600 K": [0.24, 0.25, 0.26, null], "900 K": [0.25, 0.25, 0.26, null]}, "highest_power_factor_over_relaxation_time_1e10_W_per_m_K2_s": {"300 K": 2.0, "600 K": 5.5, "900 K": 9.9}, "doping_at_that_power_factor_per_cm3": {"300 K": 1e+19, "600 K": 3e+19, "900 K": 6e+19}, "seebeck_coefficient_at_that_power_factor_microvolt_per_K": {"300 K": -129, "600 K": -134, "900 K": -134}, "gap_of_these_bands_eV": 3.15}, "ground_state": {"method": "r²SCAN", "program": "dft", "energy_above_hull_meV_per_atom": 0, "magnetic_order": "none"}, "notes_on_the_results": {"notes": ["The bands are r²SCAN's, corrected by a fit to HSE06's own levels at 59 k-points. Near the edges the fit misses a point that is left out of it by about 2 meV, on average.", "The bands have a gap of 3.15 eV, against a gap of 2.49 eV in r²SCAN with spin–orbit coupling.", "Within 0.3 eV of their bottom, the conduction bands have minima at Γ (one valley).", "A null Seebeck coefficient at one doping is where the Fermi level would lie over 0.5 eV beyond the gap, which wasn't calculated.", "The remaining notes are on the crystal's structure and ground state.", "The crystal's relaxation began in space group Cc with 8 atoms in the primitive cell, and ended within 0.03 Å of the higher symmetry of space group I-42d."]}, "run_times": {"this_property": ["r²SCAN+SOC single point with band energies, 7 runs (8 atoms, 60 k-points): from 7 s (bands at 13 k-points) to 24 s (bands at 125 k-points) on 16 vCPUs (AMD EPYC), summing to 2.0 min.", "Gaussian-process model of a hybrid's correction to the bands, 3 runs: 2 to 4 s each on 4 vCPUs (AMD EPYC), summing to 9 s.", "HSE06+SOC single point with band energies, 2 runs (8 atoms, 32 k-points, light settings): 67 s (bands at 20 k-points) and 1.9 min (bands at 26 k-points) on 16 vCPUs (AMD EPYC).", "BoltzTraP2, band interpolation and Boltzmann transport (8 atoms, 14 bands, 434 irreducible k-points): 10 s on 4 vCPUs (AMD EPYC).", "BoltzTraP2, band interpolation and search for valleys (8 atoms, 14 bands, 434 irreducible k-points): 6 s on 4 vCPUs (AMD EPYC).", "Together these used 82 vCPU-minutes."]}}